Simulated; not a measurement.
{"formula": "LaTaO4", "space_group": "P2_1/c", "property": "elastic stiffness", "method": {"name": "r²SCAN, from the stresses under strains of about 1% with the atoms relaxed, at 0 K", "program": "dft", "known_error": "In our tests of r²SCAN on semiconductors and insulators without moments, the bulk modulus was typically 6% from the measured one (167 crystals), and the shear modulus 4%, mostly too high (57)."}, "notes": ["The constants are the independent ones, in Voigt's notation, with x along a and y in the plane of a and b.", "The first three moduli are a polycrystal's, as Hill's means of Reuss's and Voigt's bounds, and they give the sound speeds and the Debye temperature. The hydrostatic bulk modulus is a single crystal's, in the limit of zero pressure. The minimum conductivity is Cahill's estimate of what vibrations alone would carry in the same solid fully disordered, at high temperature, and isn't the crystal's.", "An elastically stable crystal can still have unstable vibrations.", "The values leave out spin–orbit coupling.", "The remaining notes are on the crystal's structure and ground state.", "A crystal with this formula and space group has been made, but this one began from another, predicted structure, and needn't have the same arrangement of atoms.", "In a wide-gap oxide of Ti, V, Nb, Ta, Mo or W, the gap in r²SCAN is typically 0 to 15% below the measured edge of absorption, by our tests."], "caution": "Some of these results are doubtful; see the notes after them.", "structure": {"cell": {"a": 5.831, "b": 5.217, "c": 5.747, "beta": 104.73}, "sites": [["La", "2a", 0, 0, 0], ["Ta", "2d", 0.5, 0, 0.5], ["O", "4e", 0.1806, 0.1347, 0.3989], ["O", "4e", 0.3918, 0.7428, 0.7184]], "relaxed_in": "r²SCAN", "starting_structure": "a calculated one from the Alexandria database"}, "values": {"bulk_modulus_GPa": 136, "shear_modulus_GPa": 63.2, "young_modulus_GPa": 164, "poisson_ratio": 0.3, "elastically_stable": true, "elastic_constants_GPa": {"C11": 177, "C12": 122, "C13": 115, "C22": 259, "C23": 157, "C33": 332, "C44": 124, "C55": 61.0, "C66": 122, "C15": 61.7, "C25": -4.0, "C35": 49.1, "C46": -42.5}, "density_g_per_cm3": 7.54, "hydrostatic_bulk_modulus_GPa": 99.0, "bulk_modulus_bounds_GPa": [99.0, 173], "shear_modulus_bounds_GPa": [40.0, 86.4], "universal_anisotropy_index": 6.6, "bulk_over_shear_modulus": 2.15, "young_moduli_along_x_y_z_GPa": [52.9, 90.1, 191], "linear_compressibilities_along_x_y_z_per_TPa": [10.2, -2.72, 2.63], "longitudinal_sound_speed_km_per_s": 5.4, "transverse_sound_speed_km_per_s": 2.9, "mean_sound_speed_km_per_s": 3.23, "debye_temperature_K": 399, "minimum_lattice_thermal_conductivity_W_per_m_K": 1.1}, "ground_state": {"method": "r²SCAN", "program": "dft", "energy_above_hull_meV_per_atom": 110, "magnetic_order": "none"}, "notes_on_the_results": {"notes": ["The crystal is so anisotropic that its polycrystal's moduli are only a rough guide.", "The remaining notes are on the crystal's structure and ground state.", "The crystal lies 110 meV per atom above another structure of this formula, a measured one (COD 1528966) in space group P2_1/c too but with its atoms arranged differently."]}, "run_times": {"this_property": ["r²SCAN relaxation in a fixed cell for the elastic constants, 9 runs (12 atoms, 120 k-points): from 8 s (1 step) to 24 s (5 steps) on 16 vCPUs (Intel Xeon), summing to 2.6 min."]}}